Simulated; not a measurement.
{"formula": "Fr2NiF5", "space_group": "P4/mmm", "property": "altermagnetism and spin splitting", "method": {"name": "r²SCAN+U (U = 2.4 eV on Ni)", "program": "dft", "known_error": "Its classing of a given order agreed with a second analysis for all 137 antiferromagnets in our tests, so it is as sure as the calculated order and structure."}, "notes": ["The values leave out spin–orbit coupling.", "The remaining notes are on the crystal's structure and ground state.", "Nearly all the compounds of Fr from which the hull is built are copies of like elements' compounds, so a missing competing phase is likelier than usual.", "In our tests on five chlorides and bromides, the gap in r²SCAN with a U was up to 1.5 eV too narrow. We have tested no fluoride, whose gap may be several eV too narrow.", "r²SCAN+U can choose the wrong magnetic order, or give one to a crystal that really has none."], "values": {"is_altermagnet": false, "largest_spin_moment_within_a_sphere_μB": 0.92}, "structure": {"cell": {"a": 6.543, "c": 4.151}, "sites": [["Fr", "2e", 0, 0.5, 0.5], ["Ni", "1a", 0, 0, 0], ["F", "1b", 0, 0, 0.5], ["F", "4j", 0.1962, 0.1962, 0]], "relaxed_in": "r²SCAN+U (U = 2.4 eV on Ni)", "starting_structure": "a guess, made by putting other elements into another crystal's structure, with its cell estimated from like compounds, by learned potentials and a fit to DFT's volumes"}, "ground_state": {"method": "r²SCAN+U", "program": "dft", "energy_above_hull_meV_per_atom": 0, "magnetic_order": "antiferromagnetic"}, "notes_on_the_results": {"notes": ["In the calculated order, spins are opposed in all of the Ni–Ni pairs at 4.15 Å. The real crystal's pattern can be another.", "It isn't an altermagnet, since a translation takes one spin's atoms to the other's, which makes the two spins' bands the same at every k-point. None of the orders that were searched is one."]}}